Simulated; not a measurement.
{"formula": "YAuGeS3", "space_group": "Cmcm", "property": "spin–orbit splittings at the band edges", "method": {"name": "r²SCAN with spin–orbit coupling", "program": "dft", "known_error": "In our tests on 11 semiconductors with no atom heavier than tellurium, r²SCAN's split-off energies were typically 5% under the measured ones (in Carrier and Wei, arXiv:cond-mat/0403409), while its gaps are usually too narrow, and its spin splittings have had only one test against measurement (Sakano et al., arXiv:1205.3005)."}, "notes": ["The bands, and so the gap, were made self-consistent with spin–orbit coupling, with no atom moved.", "The crystal has an inversion, which with time reversal keeps every level twofold, so no band's spins are split.", "Coordinates of k are in the reciprocal axes of the conventional cell."], "caution": "Some of these results are doubtful; see the notes after them.", "values": {"r²SCAN_gap_without_the_coupling_eV": 1.01, "r²SCAN_gap_with_the_coupling_eV": 0.99, "valence_top_at": "Γ", "conduction_bottom_at": "near k = (0, 0.58, 0)", "valence_spin_splitting_meV": 0, "valence_spin_splitting_coefficient_α_eV_Å": 0, "conduction_spin_splitting_meV": 0, "conduction_spin_splitting_coefficient_α_eV_Å": 0}, "structure": {"cell": {"a": 3.967, "b": 13.733, "c": 10.06}, "sites": [["Y", "4a", 0, 0, 0], ["Au", "4c", 0, 0.3393, 0.25], ["Ge", "4c", 0, 0.6887, 0.25], ["S", "4c", 0, 0.0732, 0.25], ["S", "8f", 0, 0.3635, 0.0208]], "relaxed_in": "r²SCAN", "starting_structure": "a calculated one from the Open Quantum Materials Database"}, "ground_state": {"method": "r²SCAN", "program": "dft", "energy_above_hull_meV_per_atom": 128, "magnetic_order": "none"}, "notes_on_the_results": {"notes": ["Without the coupling, the valence edge at Γ has three levels within 400 meV. With it, the second pair of levels there lies 323 meV lower than the first, and the third 511 meV lower. The closest fit to one threefold level has a split-off energy of 237 meV. That doesn't count as a value, since levels so far apart may be unrelated, and fit by chance.", "Without the coupling, the conduction edge isn't a threefold level that lies clear of the other bands, so it gets no split-off energy.", "The remaining notes are on the crystal's structure and ground state.", "At its size, the gap in r²SCAN is typically 20 to 40% too narrow, by our tests, and can be under half the real one."]}, "run_times": {"this_property": ["r²SCAN+SOC single point with band energies (12 atoms, 48 k-points, with a search for the band edges over many further k-points): 17 s on 16 vCPUs (Intel Xeon)."]}}